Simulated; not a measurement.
{"formula": "Ba12Pd5Cu", "space_group": "C2/m", "property": "plasma frequency and Fermi velocity", "method": {"name": "r²SCAN+rVV10", "program": "The DFT code and BoltzTraP2 26.3.1", "known_error": "In our tests on 28 metals, its plasma frequencies missed the measured ones by 13% in the median and were mostly too high, most of all in the magnets Fe and FeSn, at 1.7 and 2.6 times the measured."}, "notes": ["BoltzTraP2 interpolated the bands from 212 irreducible k-points. The sums over the Fermi surface are at 300 K, without spin–orbit coupling. The plasma frequency is Drude's, unscreened. All electrons are taken to have one mean free path λ, which isn't calculated. Correlations that make electrons heavier are left out."], "structure": {"cell": {"a": 7.924, "b": 13.726, "c": 15.219, "beta": 79.96}, "sites": [["Ba", "4i", 0.1994, 0, 0.3842], ["Ba", "4i", 0.3723, 0, 0.8844], ["Ba", "8j", 0.1284, 0.1666, 0.114], ["Ba", "8j", 0.2086, 0.3303, 0.3841], ["Pd", "2a", 0, 0, 0], ["Pd", "4g", 0, 0.3339, 0], ["Pd", "4h", 0, 0.1667, 0.5], ["Cu", "2d", 0, 0.5, 0.5]], "relaxed_in": "r²SCAN+rVV10", "starting_structure": "a calculated one from the Alexandria database"}, "values": {"plasma_frequency_eV": 2.07, "rms_fermi_velocity_1e5_m_per_s": 3.61, "resistivity_times_mean_free_path_1e-16_ohm_m2": 43.5, "lowest_plasma_frequency_eV": 1.82, "highest_plasma_frequency_eV": 2.47, "resistivity_times_mean_free_path_along_best_axis_1e-16_ohm_m2": 32.3, "resistivity_times_mean_free_path_along_worst_axis_1e-16_ohm_m2": 52.9}, "ground_state": {"method": "r²SCAN+rVV10", "program": "dft", "energy_above_hull_meV_per_atom": 20, "magnetic_order": "none"}, "notes_on_the_results": {"notes": ["The plasma frequency is 2.47 eV along c, 1.84 normal to the bc plane and 1.82 along b, with a root mean square of 2.07. On their own k-mesh, these sums have 0.57 states per eV and atom at the Fermi level.", "The resistivity times λ is 32.3 × 10⁻¹⁶ Ω m² along c, 52.1 normal to the bc plane and 52.9 along b, with a harmonic mean of 43.5."]}, "run_times": {"this_property": ["r²SCAN+rVV10 single point with band energies, 5 runs (18 atoms, 60 k-points): from 26 s (bands at 34 k-points) to 98 s (bands at 320 k-points) on 16 vCPUs (AMD EPYC), summing to 5.6 min.", "BoltzTraP2, band interpolation and Boltzmann transport, 3 runs (18 atoms): from 2 s (12 bands, 34 irreducible k-points) to 3 s (13 bands, 212 irreducible k-points) on 4 vCPUs (AMD EPYC), summing to 8 s.", "Together these used 90 vCPU-minutes."]}}